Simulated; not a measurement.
{"compound": "Zn2(C7H12NS2)4", "formula": "C28H48N4S8Zn2", "g_per_mol": 828.0, "ligands_with_charges_guessed_from_their_bond_lengths": {"C7H12NS2": "S=C([S-])N1CCCCCC1, bound 2 by 2 S, 2 by 2 S to 2 metal atoms"}, "crystal": "The start is a measured structure (at 290 K, Jaiswal et al., 2024, doi:10.1039/D4NJ01878H; COD 7063310). As it's used here, it's in P2_1/c and is made of molecules, with 2 C28H48N4S8Zn2 in a primitive cell.", "method": "Plane-wave PAW DFT in VASP 6.6.1, at 520 eV, without spin–orbit coupling. rev-vdW-DF2 relaxed the crystal, with its cell and in its starting symmetry unless a mode at Γ proved clearly unstable, and the free molecule. r²SCAN-D4, r²SCAN+rVV10 and, in all but the dearest crystals, PBE0-D4 are single points on those structures. The compound is taken to stay this crystal and to evaporate whole: melting, other crystal forms, the loss of a ligand and decomposition weren't calculated, so a value doesn't show that it can be sublimed. Each molecule is in a cube that keeps it over 9 Å from its images, with a dipole correction. The crystal's k-mesh is 2×2×1 for its energies, in a primitive cell of 10.2×10.9×15.9 Å, and repeats over at least 10.5 Å for its relaxation. PBE0's exact exchange is cut off at 7 Å in both phases. No other size of molecule was tried in the vapour. Its vibrations weren't calculated, so it has no vapour pressure, and the crystal's stability is untested.", "known_errors": ["In a check against measurements, rev-vdW-DF2 met our marks for enthalpies and temperatures, but missed our mark for changes between like compounds. They're mostly halides, carbonyls, cyclopentadienyls and β-diketonates, with no amide or alkoxide. Some vibrations, single points and gases' shapes were redone after its first scores.", "On 69 measured crystals the enthalpy's mean error was 13% in rev-vdW-DF2, 13% in r²SCAN-D4, 19% in r²SCAN+rVV10 and 11% in PBE0-D4, with biases of +8%, +3%, +17% and +3%. Part of that is the measurements', as two of one compound differ by 13% on average, in the 39 that have several. In rev-vdW-DF2 the change between 92 like pairs was off by 14 kJ/mol (81% of its mean size), with the right sign in 40 of the 53 changes of 10 kJ/mol or more.", "On 29, the kelvins at which a measured pressure is reached were off by 8%, 12%, 8% and 12%, in that order of methods, and the pressures by a mean 1.0, 1.6, 1.0 and 1.7 powers of ten. For the 16 metal-organics, hypothetical packings included, log10 of the calculated pressure over the measured one averaged +1.2, +1.9, +0.1 and +2.4, and 9 M(acac)3's entropies of sublimation were 12 to 20% too high, which r²SCAN+rVV10's high enthalpies offset.", "Hypothetical packings were off by 24% in 25 enthalpies and 15% in 6 temperatures, in rev-vdW-DF2. The worst temperature, ZrBr4's, was off by -44%.", "A second DFT program, our DFT code, repeated 44 early crystals' static energies on the same structures. It differed by a mean 1.5% in r²SCAN+rVV10, but was always lower in rev-vdW-DF2: by 4 to 7% for compounds with carbon, and by up to 18% for halides.", "In small crystals, 680 eV (six tested) or finer grids (five) moved the static energies by 0.6% at most. Another 3 Å on the least vacuum and the mesh's least repeat (eleven) moved them by up to 0.3%, or 2% in SbI3. A larger cell for the vibrations moved six crystals' entropies by up to 1.6%, and their lowest optical modes by up to 7%, but in 39 whose first cell had forces of over 0.04 eV/Å it moved the entropy by up to 6%, and in 17 of those a low mode by 10 to 58%. ", "For a random 30 early molecules of over 35 atoms, a longer search of the gas's shapes, from another seed, gained at most 0.6 kJ/mol (0.3% of the static energy). "], "spin": {"net_unpaired_electrons": "0", "about": "No other spin of the crystal's own molecule was calculated. The monomer's spin was chosen separately."}, "sublimation": [{"change": "Zn2(C7H12NS2)4, crystal → Zn2(C7H12NS2)4, gas", "static_energy_kJ_per_mol": {"rev-vdW-DF2": 296.7, "r²SCAN-D4": 259.8, "r²SCAN+rVV10": 298.6, "PBE0-D4": 257.6, "range": "41.0 kJ/mol, 15% of their mean size"}, "enthalpy_at_298_K_kJ_per_mol_guessed_as_2RT_less": {"rev-vdW-DF2": 291.8, "r²SCAN-D4": 254.9, "r²SCAN+rVV10": 293.7, "PBE0-D4": 252.7, "range": "41.0 kJ/mol, 15% of their mean size"}}, {"change": "1/2 Zn2(C7H12NS2)4, crystal → ZnC14H24N2S4 (the monomer), gas", "static_energy_kJ_per_mol": {"rev-vdW-DF2": 182.6, "r²SCAN-D4": 163.9, "r²SCAN+rVV10": 184.9, "PBE0-D4": 165.9, "range": "21.0 kJ/mol, 12% of their mean size"}, "enthalpy_at_298_K_kJ_per_mol_guessed_as_2RT_less": {"rev-vdW-DF2": 177.6, "r²SCAN-D4": 159.0, "r²SCAN+rVV10": 180.0, "PBE0-D4": 160.9, "range": "21.0 kJ/mol, 12% of their mean size"}}], "parts_of_the_first_static_energy_kJ_per_mol": {"parting_the_rigid_molecules_in_rev-vdW-DF2": 308.2, "their_relaxing_in_the_gas_in_rev-vdW-DF2": -11.5, "the_D4_term_of_r²SCAN-D4": 160.4, "the_D4_term_of_PBE0-D4": 265.7}, "in_rev-vdW-DF2": {"mean_bonds_Å": {"measured": {"Zn–S": 2.379}, "relaxed_crystal": {"Zn–S": 2.379}, "gas": {"Zn–S": 2.379}}, "crystal": {"density_g_per_cm3": 1.583, "short_contacts_between_molecules_Å": {"S···H": 2.69, "H···H": 2.11, "C···H": 2.73, "Zn···C": 4.12}, "space_group": "P2_1/c", "hall_symbol": "-P 2ybc", "cell_Å_and_degrees": [10.917, 10.237, 17.312, 90.0, 116.148, 90.0], "fractional_sites": "Zn 0.3384 0.9193 0.4659; S 0.2623 0.9512 0.5724; S 0.1566 0.7575 0.4316; S 0.2846 0.0504 0.3435; S 0.5459 0.8180 0.4888; N 0.0393 0.8055 0.5366; N 0.3644 0.2985 0.3561; C 0.1413 0.8335 0.5160; C 0.3691 0.1879 0.3988; C 0.0215 0.8781 0.6044; C 0.9367 0.7057 0.4884; C 0.3028 0.3004 0.2613; C 0.4277 0.4210 0.4004; C 0.0962 0.8133 0.6928; C 0.8852 0.6288 0.5439; C 0.4064 0.2523 0.2301; C 0.5034 0.4944 0.3577; C 0.0283 0.6878 0.7026; C 0.9974 0.5858 0.6316; C 0.5212 0.3484 0.2430; C 0.5958 0.4074 0.3334; H 0.9112 0.8848 0.5853; H 0.0590 0.9782 0.6055; H 0.8511 0.7546 0.4347; H 0.9852 0.6392 0.4603; H 0.2120 0.2370 0.2366; H 0.2687 0.4009 0.2396; H 0.3470 0.4834 0.4035; H 0.4989 0.3939 0.4664; H 0.2027 0.7940 0.7045; H 0.1009 0.8845 0.7421; H 0.8068 0.6855 0.5534; H 0.8316 0.5422 0.5057; H 0.3511 0.2286 0.1610; H 0.4494 0.1597 0.2638; H 0.5637 0.5702 0.4042; H 0.4310 0.5479 0.3003; H 0.0927 0.6436 0.7657; H 0.9313 0.7139 0.7044; H 0.0918 0.5614 0.6257; H 0.9651 0.4945 0.6512; H 0.4798 0.4296 0.1966; H 0.5956 0.2982 0.2259; H 0.6812 0.4670 0.3348; H 0.6420 0.3297 0.3822"}, "gas": {"Zn2(C7H12NS2)4": {"search": "The learned potential OrbMol-v2 relaxed 24 shaken starts, with any groups turned, and no other isomer tried. DFT relaxed the shape that it has in the crystal's start, and the potential's lowest. The first ended lower, by 1.6 kJ/mol.", "ligand_atoms_at_bonding_distance": "Zn has 4 S (×2)", "dipole_D": 0.0, "structure_Å": "Zn -1.593 0.558 -0.758; Zn 1.593 -0.558 0.758; S -1.244 1.423 -2.908; S -3.612 1.921 -1.208; S 1.244 -1.423 2.908; S 3.612 -1.921 1.208; S -2.259 -1.614 -0.207; S -0.541 1.330 1.204; S 0.541 -1.330 -1.204; S 2.259 1.614 0.207; N -3.444 2.693 -3.776; N 3.444 -2.693 3.776; N -0.527 -3.638 -0.341; N 0.527 3.638 0.341; C -2.838 2.083 -2.733; C 2.838 -2.083 2.733; C -0.727 -2.323 -0.540; C 0.727 2.323 0.540; C -2.807 2.740 -5.098; C -4.792 3.263 -3.638; C 2.807 -2.740 5.098; C 4.792 -3.263 3.638; C -1.620 -4.494 0.138; C 0.783 -4.266 -0.605; C 1.620 4.494 -0.138; C -0.783 4.266 0.605; C -1.970 4.009 -5.295; C -5.029 4.493 -4.515; C 1.970 -4.009 5.295; C 5.029 -4.493 4.515; C -1.638 -4.593 1.669; C 1.078 -5.485 0.269; C 1.638 4.593 -1.669; C -1.078 5.485 -0.269; C -2.789 5.287 -5.495; C -3.899 5.535 -4.463; C 2.789 -5.287 5.495; C 3.899 -5.535 4.463; C -0.579 -5.538 2.240; C 0.856 -5.263 1.773; C 0.579 5.538 -2.240; C -0.856 5.263 -1.773; H -3.600 2.665 -5.860; H -2.170 1.850 -5.189; H -5.544 2.480 -3.854; H -4.912 3.534 -2.580; H 3.600 -2.665 5.860; H 2.170 -1.850 5.189; H 5.544 -2.480 3.854; H 4.912 -3.534 2.580; H -2.561 -4.064 -0.230; H -1.501 -5.488 -0.323; H 0.839 -4.537 -1.676; H 1.549 -3.500 -0.426; H 2.561 4.064 0.230; H 1.501 5.488 0.323; H -0.839 4.537 1.676; H -1.549 3.500 0.426; H -1.305 4.106 -4.421; H -1.314 3.857 -6.169; H -5.212 4.204 -5.564; H -5.972 4.941 -4.160; H 1.305 -4.106 4.421; H 1.314 -3.857 6.169; H 5.212 -4.204 5.564; H 5.972 -4.941 4.160; H -2.640 -4.933 1.982; H -1.508 -3.576 2.077; H 2.139 -5.722 0.083; H 0.509 -6.370 -0.067; H 2.640 4.933 -1.982; H 1.508 3.576 -2.077; H -2.139 5.722 -0.083; H -0.509 6.370 0.067; H -2.101 6.150 -5.502; H -3.257 5.262 -6.497; H -3.475 5.566 -3.443; H -4.325 6.534 -4.653; H 2.101 -6.150 5.502; H 3.257 -5.262 6.497; H 3.475 -5.566 3.443; H 4.325 -6.534 4.653; H -0.840 -6.579 1.970; H -0.618 -5.488 3.342; H 1.530 -5.935 2.331; H 1.148 -4.230 2.037; H 0.840 6.579 -1.970; H 0.618 5.488 -3.342; H -1.530 5.935 -2.331; H -1.148 4.230 -2.037"}, "ZnC14H24N2S4 (the monomer)": {"search": "The learned potential OrbMol-v2 relaxed 32 shaken starts, with its groups turned and its ligands swung about the metal. DFT relaxed the shape that it has in the crystal's start, and the potential's lowest. They ended within 0.3 kJ/mol. A longer search with the potential, from another seed, then proposed a form. DFT relaxed that, which lowered it by 1.5 kJ/mol.", "net_unpaired_electrons": 0, "ligand_atoms_at_bonding_distance": "Zn has 4 S", "dipole_D": 0.9, "structure_Å": "Zn 0.187 0.233 -0.182; S 1.658 -1.514 0.396; S 1.299 -0.162 -2.219; S -0.104 2.280 0.938; S -2.144 0.284 0.145; N 3.099 -2.103 -1.779; N -2.724 2.568 1.439; C 2.123 -1.338 -1.258; C -1.763 1.792 0.900; C 3.463 -2.041 -3.201; C 3.740 -3.171 -1.003; C -2.391 3.863 2.047; C -4.134 2.154 1.433; C 2.696 -3.055 -4.050; C 2.924 -4.477 -0.957; C -2.041 3.727 3.533; C -4.894 2.554 2.700; C 2.776 -4.506 -3.557; C 2.073 -4.741 -2.207; C -3.240 3.452 4.444; C -4.137 2.284 4.011; H 3.275 -1.020 -3.560; H 4.548 -2.233 -3.262; H 4.716 -3.349 -1.480; H 3.926 -2.799 0.015; H -3.251 4.537 1.899; H -1.539 4.281 1.492; H -4.631 2.567 0.536; H -4.141 1.060 1.330; H 3.084 -2.985 -5.081; H 1.636 -2.748 -4.089; H 2.264 -4.463 -0.076; H 3.639 -5.305 -0.808; H -1.291 2.923 3.627; H -1.541 4.657 3.856; H -5.189 3.617 2.662; H -5.837 1.982 2.681; H 3.832 -4.835 -3.500; H 2.302 -5.145 -4.319; H 1.716 -5.783 -2.153; H 1.167 -4.109 -2.168; H -2.869 3.268 5.466; H -3.866 4.362 4.504; H -3.539 1.359 3.914; H -4.870 2.098 4.812"}}}, "run_times": ["r²SCAN single point on a molecule, to choose its spin, in VASP (90 atoms): 122 s on 32 vCPUs (AMD EPYC).", "rev-vdW-DF2 relaxation of a crystal and its cell in VASP (180 atoms): 1,924 s on 16 vCPUs (AMD EPYC).", "single points on a crystal, up to r²SCAN+rVV10, in VASP (180 atoms): 1,323 s on 16 vCPUs (AMD EPYC).", "single points on a crystal, up to PBE0, in VASP (180 atoms): 4,397 s on 32 vCPUs (Intel Xeon).", "rev-vdW-DF2 single point on a molecule in its crystal's shape, in VASP (90 atoms): 415 s on 32 vCPUs (AMD EPYC).", "a search of a molecule's shapes, with the learned potential OrbMol-v2, 4 runs (45 to 90 atoms): 57 to 272 s each on 8 vCPUs (Intel Xeon).", "rev-vdW-DF2 relaxation of a molecule in VASP, 2 runs (90 atoms): 1,635 to 2,265 s each on 32 vCPUs (AMD EPYC).", "single points on a molecule, up to r²SCAN+rVV10, in VASP (90 atoms): 1,522 s on 32 vCPUs (AMD EPYC).", "single points on a molecule, up to PBE0, in VASP (90 atoms): 1,662 s on 32 vCPUs (AMD EPYC).", "r²SCAN single point on a molecule, to choose its spin, in VASP (45 atoms): 75 s on 16 vCPUs (AMD EPYC).", "rev-vdW-DF2 relaxation of a molecule in VASP, 3 runs (45 atoms): 516 to 1,688 s each on 16 vCPUs (AMD EPYC, Intel Xeon).", "single points on a molecule, up to r²SCAN+rVV10, in VASP (45 atoms): 1,581 s on 16 vCPUs (Intel Xeon).", "single points on a molecule, up to PBE0, in VASP (45 atoms): 1,329 s on 16 vCPUs (AMD EPYC)."]}